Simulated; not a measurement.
{"formula": "BaSmCuS3", "space_group": "Cmcm", "property": "effective masses", "method": {"name": "r²SCAN without spin–orbit coupling or phonons, as the bare bands' conductivity masses, averaged over each edge's carriers at 300 K", "program": "Our DFT code and BoltzTraP2 26.3.1", "known_error": "We have no test with 4f electrons in the core, and in our tests against HSE06 with spin–orbit coupling, r²SCAN's mean masses were 8% off for the electrons of 12 semiconductors and 13% off for the holes of nine, which were mostly too light."}, "notes": ["A carrier's mass is the harmonic mean over directions.", "The distance to the next band is the least at one k-point, among the states within 0.1 eV of the edge.", "Real 4f levels, which are left out, can lie within the gap, and then take the place of a band edge.", "Coordinates of k are in the reciprocal axes of the conventional cell.", "The remaining notes are on the crystal's structure and ground state.", "Sm is calculated as trivalent, with its 4f electrons held in the core, so their moment and levels are left out. Its PAW file is pslibrary's, regenerated with an added f projector that was set by agreement with VASP.", "Sm's empty 4f level may really lie below the conduction band, and narrow the gap.", "r²SCAN puts Cu's and Ag's filled d levels too high, so such a compound's gap is typically 0.6 to 1.1 eV too narrow, and can close."], "caution": "The crystal's structure or ground state is in some doubt; see the notes after the results.", "structure": {"cell": {"a": 4.057, "b": 13.561, "c": 10.436}, "sites": [["Ba", "4c", 0, 0.2557, 0.25], ["Sm", "4a", 0, 0, 0], ["Cu", "4c", 0, 0.5317, 0.25], ["S", "4c", 0, 0.9331, 0.25], ["S", "8f", 0, 0.367, 0.5693]], "relaxed_in": "r²SCAN", "starting_structure": "a calculated one from the Open Quantum Materials Database"}, "values": {"electron_mass_mₑ": 0.6, "electron_masses_by_direction_mₑ": {"along a": 0.36, "along b": 0.85, "along c": 0.94}, "electron_density_of_states_mass_mₑ": 0.66, "effective_density_of_conduction_states_at_300_K_per_cm3": 1.3e+19, "conduction_bottom_at": "zone-boundary point k = (0, 1, 0)", "distance_to_the_next_conduction_band_eV": 0.5, "hole_mass_mₑ": 1.1, "hole_masses_by_direction_mₑ": {"along a": 0.62, "along c": 1.5, "along b": 2.0}, "hole_density_of_states_mass_mₑ": 1.2, "effective_density_of_valence_states_at_300_K_per_cm3": 3.2e+19, "valence_top_at": "Γ", "distance_to_the_next_valence_band_eV": 0.01}, "ground_state": {"method": "r²SCAN", "program": "our DFT code", "energy_above_hull_meV_per_atom": 0, "magnetic_order_without_4f_moments": "none"}, "notes_on_the_results": {"notes": ["The remaining notes are on the crystal's structure and ground state.", "Learned potentials relaxed some other structures of this formula and put them higher, and DFT didn't calculate them, so one may still be lower."]}, "run_times": {"this_property": ["Our DFT code, r²SCAN single point with band energies (12 atoms, 48 k-points, bands at 48 k-points): 18 s on 4 vCPUs (AMD EPYC).", "Our DFT code, r²SCAN single point with band energies, 5 runs (12 atoms, 48 k-points): from 10 s (bands at 161 k-points) to 15 s (bands at 254 k-points) on 16 vCPUs (AMD EPYC), summing to 64 s.", "BoltzTraP2, band interpolation and Boltzmann transport (12 atoms, 6 bands, 567 irreducible k-points): 21 s on 4 vCPUs (AMD EPYC).", "Together these used 20 vCPU-minutes."]}}